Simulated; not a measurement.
{"fragment": "cyclo[CCH2CH2CHCHCH2CH2CH]", "formula": "C8H11", "face": "Ir(100)", "about": "Part of a network of reactions for the thermal atomic layer deposition of Ir on itself. The slab was cut from the crystal at rev-vdW-DF2's lattice (a = 3.859 Å), and is 7.7 Å thick, with its lowest 60% of atoms held. In rev-vdW-DF2 its surface energy is 22% above that of the lowest face that was tried, (111). In rev-vdW-DF2's tests of this slab with Cl, CO and an adatom, a finer k-mesh than the energies' moved an energy of adsorption by up to 0.009 eV (0.5%), a wider cell (where the site was the same) by 0.02 eV (0.9%), and more held layers by 0.06 eV (3.3%), where the percentages are of those energies' mean size. This face is as it was cut. A real clean Ir(100) takes on a denser, nearly hexagonal top layer, which many adsorbates undo, and which wasn't calculated.", "method": "Plane-wave PAW DFT. rev-vdW-DF2 made the structures and vibrations, from starts that learned potentials proposed, and r²SCAN+rVV10, optB88-vdW and RPBE are single points on those structures. optB88-vdW is close kin to rev-vdW-DF2, so their agreement shows little, and RPBE has no dispersion, so it binds large fragments too weakly. A star marks what is adsorbed. Each fragment is alone in its cell on a clean face, where a film that grows is crowded and rough. Energies are electronic, with no zero-point energy unless they say so. The slab is Ir80, with its lowest 48 atoms held, in a cell of 1.19 nm² by 25 Å, with a dipole correction. Its k-mesh is 2×2 shifted for structures and 3×3 shifted for energies, which are extrapolated from a Gaussian smearing of 0.2 eV. Each energy had a search for lower electronic states. rev-vdW-DF2's also tested for a magnet, and the other methods have spin only where it found one. Free molecules and solids were relaxed in rev-vdW-DF2 too, in cells and meshes of their own, and each method has one cutoff for them and the slab. Atoms count as bonded within 1.22 times the sum of their covalent radii plus 0.1 Å, and hollows of different stacking aren't told apart. Wavenumbers are with the slab held still, so by the reduced mass the stretch of a bond to one of its atoms is too low, by up to about half where that atom is much the lighter.", "search": "The learned potential PET-MAD relaxed 112 starts, which were made by docking it at random sites. It then tried 96 changes to the lowest. Another learned potential relaxed 144 more starts. DFT relaxed 5 of the proposed structures.", "known_errors": ["Against 9 binding energies of H, O and small molecules on Ru, Rh and Ir, derived from measurements, the mean absolute error was 0.33 eV (29% of the mean size) in rev-vdW-DF2, 0.49 (43%) in r²SCAN+rVV10, 0.33 (29%) in optB88-vdW and 0.29 (25%) in RPBE. In rev-vdW-DF2, all of them were too strong. RPBE's error is mostly that of NH₃ and two alkanes, which it binds too weakly or not at all. In rev-vdW-DF2, 7 differences between them of over 0.2 eV (0.61 on average) were 25% off, and 100% had the right sign. So rev-vdW-DF2 missed our pass mark (0.2 eV and 25%, with differences under 50% off and 85% right in sign). Trends between faces are barely tested. No measured case had a halogen, a precursor or a large ligand, or was on Mo or a compound.", "A random 75 early fragments were searched again, about three times as hard and from another seed. In rev-vdW-DF2 that found a state over 0.1 eV lower (3% of a mean formation energy) in 6 of them, by at most 0.8 eV. The larger ones among them had had about 50 to 65 starts on PET-MAD, where later ones have 112."], "first_starts_that_became_something_else_on_PET-MAD": {"cyclo[CCCH2CH2CHCHCH2CH2]* + H*": 12, "cyclo[CCH2CH2CHCCH2CH2CH]* + H*": 11, "cyclo[CCH2CH2CCHCH2CH2CH]* + H*": 5, "[CH]1[CH2][CH2][C]2[CH][CH2][CH2][C]12* + H*": 2, "others": 1}, "formation_energy_eV": {"reaction": "8 CH4(g) → cyclo[CCH2CH2CHCHCH2CH2CH]* + 10.5 H2(g)", "rev-vdW-DF2": 5.74, "r²SCAN+rVV10": 6.27, "optB88-vdW": 5.9, "RPBE": 8.93, "range": "3.19 eV, 48% of their mean size (0.53 eV without RPBE)", "signs": "agree"}, "in_rev-vdW-DF2": {"bonded": "C to 2 Ir (×2); C to 1 Ir (×2); H to 1 Ir", "bonds_to_the_slab_Å": {"C1–Ir(s)": [2.06, 2.09], "C2–Ir(s)": [2.16], "C10–Ir(s)": [2.16, 2.45], "H11–Ir(s)": [1.9], "C12–Ir(s)": [2.18]}, "own_bonds_Å": {"C1–C2": 1.5, "C2–C4": 1.54, "C4–C7": 1.55, "C7–C10": 1.52, "C10–H11": 1.17, "C10–C12": 1.45, "C12–C14": 1.52, "C1–C17": 1.53, "C14–C17": 1.54}, "bader_charge_e": -0.27, "bader_charges_e": {"C1": -0.22, "C2": -0.14, "C4": 0.05, "C7": 0.04, "C10": -0.16, "C12": -0.08, "C14": 0.05, "C17": 0.04}, "work_function_eV": {"clean": 5.81, "with_it": 4.55}, "d_band_centre_of_the_bonded_atoms_when_clean_eV": -2.02, "largest_move_of_a_slab_atom_Å": 0.39, "wavenumbers_cm-1": "95 105 143 174 222 247 271 300 349 367 439 466 522 567 627 680 747 777 811 836 856 901 931 944 958 985 1025 1028 1073 1091 1117 1163 1179 1201 1207 1246 1253 1259 1291 1302 1311 1370 1390 1411 1422 1438 2168 2523 2823 2898 2914 2914 2917 2942 2952 2976 2993", "poses_and_their_eV_above_it_on_the_structures_mesh": [["C to 2 Ir (×2); C to 1 Ir (×2); H to 1 Ir", 0.0], ["C to 1 Ir (×4)", 0.0], ["C to 2 Ir (×2); C to 1 Ir (×2); H to 1 Ir", 0.03], ["C to 2 Ir (×3); H to 1 Ir (×2); C to 1 Ir", 0.26]], "structure_Å": "C1 0.00 0.00 1.63; C2 0.45 1.42 1.83; H3 -0.43 2.10 2.06; C4 1.43 1.58 3.01; H5 1.62 2.65 3.17; H6 0.93 1.20 3.92; C7 2.79 0.87 2.83; H8 3.49 1.58 2.35; H9 3.21 0.66 3.84; C10 2.86 -0.42 2.03; H11 3.99 -0.71 1.93; C12 2.06 -1.60 2.29; H13 2.61 -2.55 2.21; C14 0.97 -1.60 3.34; H15 0.71 -2.64 3.59; H16 1.37 -1.13 4.26; C17 -0.30 -0.85 2.86; H18 -1.06 -1.61 2.59; H19 -0.74 -0.23 3.65; Ir(s) -1.21 -0.57 0.06; Ir(s) 1.51 -0.73 0.38; Ir(s) 1.47 2.09 0.05; Ir(s) 4.29 -0.63 0.05"}, "doubts": ["Some of these results are doubtful; see the notes after them."], "notes_on_the_results": {"doubts": ["In DFT 1 of its 5 starts didn't stay whole, and the lowest of those became cyclo[CCCH2CH2CHCHCH2CH2]* + H*, so this minimum may be a high and short-lived one, whose energy is no guide to how strongly the face binds it."]}, "run_times": ["a search for a fragment's poses with the learned potential PET-MAD (99 atoms): 554 s on 16 vCPUs (Intel Xeon).", "relaxations with a learned potential, and not DFT (99 atoms): 32 s on one shared H100.", "rev-vdW-DF2 relaxation of a slab, 6 runs (80 to 99 atoms): 58 to 486 s each on 16 vCPUs (AMD EPYC, Intel Xeon).", "rev-vdW-DF2 single point on a slab, with a search for lower electronic states, 4 runs (80 to 99 atoms): 29 to 839 s each on 16 vCPUs (AMD EPYC, Intel Xeon).", "r²SCAN+rVV10 single point on a slab, with a search for lower electronic states, 2 runs (80 to 99 atoms): 193 to 396 s each on 16 vCPUs (AMD EPYC, Intel Xeon).", "optB88-vdW single point on a slab, with a search for lower electronic states, 2 runs (80 to 99 atoms): 49 to 78 s each on 16 vCPUs (AMD EPYC).", "RPBE single point on a slab, with a search for lower electronic states, 2 runs (80 to 99 atoms): 56 to 79 s each on 16 vCPUs (AMD EPYC).", "rev-vdW-DF2 force constants of an adsorbate by finite differences in the DFT code, 4 runs (99 atoms): 693 to 2,319 s each on 16 vCPUs (AMD EPYC, Intel Xeon)."]}